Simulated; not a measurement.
{"formula": "Ba(IO3)2", "space_group": "C2/c", "property": "refractive index and optical absorption", "method": {"name": "r²SCAN by independent particles, moved to HSE06's gap, without excitons, local fields, phonons or spin–orbit coupling", "program": "dft", "known_error": "In our tests on 54 crystals with direct gaps over 1.2 eV, it missed the refractive index measured below the gap by 3% on average, while Abbe numbers were about a quarter too high, and absorption near the edge was often only half the measured."}, "notes": ["Local fields, which are strong in a molecule or a molecular ion, would lower the index most along its bonds, and can halve the birefringence. If p, d or f levels of I form a band edge, spin–orbit coupling mixes them, which can shrink the spread between polarisations.", "Coordinates of k are in the reciprocal axes of the conventional cell.", "The remaining notes are on the crystal's structure and ground state.", "The gap in r²SCAN is typically 20 to 30% too narrow, by our tests."], "values": {"refractive_index_at_long_wavelengths": 1.86, "electronic_permittivity": 3.47, "refractive_index_at_589_nm": 1.9, "refractive_index_at_589_nm_by_polarisation": {"along b": 1.84, "at 20° from c": 1.89, "at 59° from a": 1.98}, "birefringence_at_long_wavelengths": 0.127, "birefringence_at_589_nm": 0.14, "abbe_number": 30, "onset_of_direct_absorption_at_1_per_μm_eV": 5.12, "onset_above_band_gap_eV": 0.09, "onset_of_direct_absorption_at_10_per_μm_eV": 5.18, "direct_absorption_at_589_nm_per_μm": 0, "efficiency_of_an_ideal_solar_cell_0.5_μm_thick_by_direct_absorption_percent": 0.0}, "structure": {"cell": {"a": 12.508, "b": 8.077, "c": 8.496, "beta": 128.44}, "sites": [["Ba", "4e", 0, 0.1386, 0.25], ["I", "8f", 0.1822, 0.4703, 0.6934], ["O", "8f", 0.0834, 0.3416, 0.0783], ["O", "8f", 0.1465, 0.055, 0.6506], ["O", "8f", 0.1842, 0.3991, 0.4926]], "relaxed_in": "r²SCAN", "starting_structure": "a calculated one from the Materials Project"}, "ground_state": {"method": "r²SCAN", "program": "dft", "energy_above_hull_meV_per_atom": 0, "magnetic_order": "none"}, "notes_on_the_results": {"notes": ["Every transition is moved up by 0.91 eV, which makes the least direct gap 5.12 eV, as in HSE06. The band gap in HSE06 is 5.03 eV, and without phonons nothing is absorbed between the two.", "The transition across r²SCAN's least direct gap, at a point near k = (0.51, 0.35, −0.01), is allowed: its Kane energy 2|p|²/m is 1.19 eV, as a mean over polarisations.", "Some polarisation reaches 1 per μm at 5.12 eV, and at 5.34 eV all of them do, a spread of 0.22 eV. The first polarisation lies at 21° from c and the last along b, 90° apart.", "Up to 12 eV, the mean ε₂, smoothed, has peaks of 4.4 at 6.4 eV, 4.2 at 8.1 eV and 3.5 at 11.0 eV.", "The onsets share the error of HSE06's gap. In our tests on crystals other than halides to which it gave 4 to 6 eV, HSE06 missed 14 measured band gaps by 0.4 eV on average, nearly always too narrow, and 28 edges of absorption by as much, either way."]}, "run_times": {"this_property": ["HSE06 single point with band energies (18 atoms, 16 k-points, bands at 5 k-points): 29 s on 16 vCPUs (AMD EPYC).", "r²SCAN single point with independent-particle optics, 2 runs (18 atoms, 60 k-points): 31 s (1 k-point for the optics, 46 empty bands) and 10 min (76 empty bands) on 4 vCPUs (AMD EPYC).", "Together these used 51 vCPU-minutes."]}}